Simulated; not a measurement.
{"material": "CaSn₀.₇₅Ti₀.₂₅O₃/KNbO₃ on NaTaO₃(001)", "family": "junctions of perovskite oxides", "design": {"substrate": "NaTaO3", "face": "001", "first": "CaSn0.75Ti0.25O3", "second": "KNbO3"}, "junction": "CaSn₀.₇₅Ti₀.₂₅O₃/KNbO₃ on NaTaO₃(001)", "structure": "perovskite", "substrate": "NaTaO₃", "face": "(001)", "method": {"program": "dft", "version": "0.2.0 for most permittivities and relaxations of superlattices", "settings": "PAW at 520 eV. Each layer is relaxed in r²SCAN as a strained bulk crystal. Its band edges are those of a dielectric-dependent hybrid, which is PBE0 with its share of exact exchange set once to the inverse of the layer's electronic permittivity in r²SCAN. r²SCAN adds the shifts from a finer k-mesh and from spin–orbit coupling. The potentials at the atoms of an r²SCAN superlattice line up the two layers, whose middles are held while the interfaces relax, and the barriers are the mean of its two interfaces'."}, "check_against_measurements": {"summary": "The barrier for holes was compared with five measured junctions (Schafranek et al., 2011; Treske et al., 2015; Baniecki et al., 2017; Kim et al., 2019; Hoffmann et al., 2026), which are too few for a verdict. Two of the five are photoemission values that their authors think 0.3 and 0.4 eV too small, and two more junctions were left out since laboratories disagree. Its mean error was 0.58 eV in a value, more than the measured values' mean size of 0.34 eV, and 0.43 eV in a change between two junctions, which beats predicting no change (0.73 eV) only through one of the five. Two barriers calculated as 1.1 eV were measured as 0.16 and 0.30 eV, and one calculated as −0.54 eV as 0.15 eV. HSE06, which hadn't been chosen beforehand, did better on the same five, with 0.37 eV in a value and 0.16 eV in a change. The barrier for electrons did worse than predicting no change, with a mean error of 1.2 eV on six junctions, whose values were derived from valence offsets and gaps, or from tunnelling fits that their authors call underestimates (Kim et al., 2017 and 2019; Cho et al., 2021). Alloys and the gaps are unchecked.", "properties": {"barrier for holes": {"bar": "missed, with too few cases, an error in a change of 0.43 eV, against a bar of 0.35 and 0.73 for predicting no change, and an error in a value of 0.58 eV, against a bar of 0.17", "least_change_taken_as_resolved": "0.75 eV"}}, "failed": {"barrier for electrons": "an error in a change of 0.83 eV, against a bar of 0.13 and 0.27 for predicting no change"}}, "warnings": "An alloy is one small ordered cell, the interfaces are undoped, and the atoms don't vibrate. Whether a layer could be grown, or would relax its strain, separate or take another structure, is untested. Each bulk layer keeps a centre of inversion, so a ferroelectric is calculated unpolarised. The superlattice's free planes can polarise. In five junctions with a titanate, barring their moves in the plane changed the r²SCAN line-up by up to 0.05 eV. Relaxed in the DFT code's r²SCAN, eleven alloys' lattice constants lay from 0.1% below to 0.8% above the interpolated ones, so an alloy's strains can be out by that much. Two B cations in equal amounts are in rock-salt order, whose gap may be far from a random alloy's. The layers share an AO plane at one interface and a BO₂ plane at the other, and the barriers are the mean of the two. Those planes leave no charge even where the cations' valences differ, so any electron gas is left out.", "definitions": "The barrier for electrons is the second layer's conduction edge less the first's, and that for holes is the first's valence edge less the second's. Of the four methods, the last is the result, and the only one that the check against measurements speaks of. The substrate only sets the lattice in the plane. Strain is positive under tension, against a lattice that in an alloy is interpolated linearly between calculated ones.", "barriers_from_the_first_layer_into_the_second_eV": {"r²SCAN": {"electrons": -1.716, "holes": -0.035}, "HSE06": {"electrons": -1.976, "holes": -0.09}, "dielectric-dependent hybrid": {"electrons": -2.129, "holes": -0.448}, "that hybrid with spin–orbit coupling": {"electrons": -2.167, "holes": -0.455}}, "calculated_alignment": "straddling (type I)", "layers": [{"material": "CaSn₀.₇₅Ti₀.₂₅O₃", "is_an_ordered_model_of_an_alloy": true, "strains_along_the_cell_vectors_in_the_plane_percent": [-0.99, -0.99], "principal_strains_in_the_plane_percent": [-0.99, -0.99], "strain_along_the_growth_percent": 0.7, "mean_bonds_A": {"Sn–O": 2.049, "Ti–O": 1.969}, "mean_B_O_B_angles_degrees": {"in the plane": 148.2, "across the plane": 149.1}, "electronic_permittivity_r2scan": 4.21, "share_of_exact_exchange": 0.238, "orbitals_of_the_edges_r2scan": {"valence": {"O 2p": 0.988, "Sn 4d": 0.005}, "conduction": {"O 2s": 0.035, "O 2p": 0.105, "Sn 5s": 0.092, "Sn 5p": 0.014, "Ti 3d": 0.745, "Ca 4s": 0.009}}, "gap_eV": {"r²SCAN": 3.765, "HSE06": 4.975, "dielectric-dependent hybrid": 5.619, "that hybrid with spin–orbit coupling": 5.619}, "structure_before_relaxing_A": {"symbols": ["O", "O", "O", "O", "O", "O", "O", "O", "O", "O", "O", "O", "Sn", "Sn", "Sn", "Ti", "Ca", "Ca", "Ca", "Ca"], "cell": [[5.49, 0.0, 0.0], [0.0, 5.49, 0.0], [0.0, 0.0, 7.888038]], "positions": [[1.23525, 1.50975, -0.197221], [3.98025, 1.23525, 0.197221], [1.50975, 4.25475, -0.197221], [4.25475, 3.98025, 0.197221], [0.274471, 0.0, 1.972009], [2.470529, 2.745, 1.972009], [1.23525, 1.50975, 4.14124], [3.98025, 1.23525, 3.746797], [1.50975, 4.25475, 4.14124], [4.25475, 3.98025, 3.746797], [-0.274471, 0.0, 5.916028], [3.019471, 2.745, 5.916028], [0.0, 0.0, 0.0], [2.745, 2.745, 0.0], [0.0, 0.0, 3.944019], [2.745, 2.745, 3.944019], [2.745, 0.0, 1.972009], [0.0, 2.745, 1.972009], [2.745, 0.0, 5.916028], [0.0, 2.745, 5.916028]]}, "structure_after_relaxing_A": {"symbols": ["O", "O", "O", "O", "O", "O", "O", "O", "O", "O", "O", "O", "Sn", "Sn", "Sn", "Ti", "Ca", "Ca", "Ca", "Ca"], "cell": [[5.49, 0.0, 0.0], [0.0, 5.49, 0.0], [0.011472, 0.016544, 7.895997]], "positions": [[1.082035, 1.682789, 7.459762], [3.814391, 1.07834, 0.422117], [1.687081, 4.428204, 7.47388], [4.419437, 3.823755, 0.436236], [0.543636, 0.181632, 1.979774], [2.249168, 2.9043, 2.031394], [1.166577, 1.655003, 4.314361], [3.839001, 1.168551, 3.578199], [1.662471, 4.337993, 4.317798], [4.334896, 3.851541, 3.581636], [4.957837, -0.165088, 5.916223], [3.252304, 2.602244, 5.864603], [0.0, 0.0, -0.0], [2.745, 2.745, 0.0], [0.005736, 0.008272, 3.947999], [2.750736, 2.753272, 3.947999], [2.812331, -0.262885, 2.02759], [-0.048033, 2.505444, 2.030459], [2.689141, 0.279428, 5.868407], [0.059505, 3.001099, 5.865538]]}}, {"material": "KNbO₃", "is_an_ordered_model_of_an_alloy": false, "strains_along_the_cell_vectors_in_the_plane_percent": [-2.87, -2.87], "principal_strains_in_the_plane_percent": [-2.87, -2.87], "strain_along_the_growth_percent": 1.18, "mean_bonds_A": {"Nb–O": 1.968}, "mean_B_O_B_angles_degrees": {"in the plane": 179.9, "across the plane": 180.0}, "electronic_permittivity_r2scan": 5.61, "share_of_exact_exchange": 0.178, "orbitals_of_the_edges_r2scan": {"valence": {"O 2p": 0.999}, "conduction": {"Nb 4d": 1.0}}, "gap_eV": {"r²SCAN": 2.014, "HSE06": 2.909, "dielectric-dependent hybrid": 3.042, "that hybrid with spin–orbit coupling": 2.997}, "structure_before_relaxing_A": {"symbols": ["O", "O", "O", "O", "O", "O", "O", "O", "O", "O", "O", "O", "Nb", "Nb", "Nb", "Nb", "K", "K", "K", "K"], "cell": [[5.49, 0.0, 0.0], [0.0, 5.49, 0.0], [0.0, 0.0, 8.132674]], "positions": [[1.23525, 1.50975, -0.203346], [3.98025, 1.23525, 0.203346], [1.50975, 4.25475, -0.203346], [4.25475, 3.98025, 0.203346], [0.274461, 0.0, 2.033168], [2.470539, 2.745, 2.033168], [1.23525, 1.50975, 4.269683], [3.98025, 1.23525, 3.862991], [1.50975, 4.25475, 4.269683], [4.25475, 3.98025, 3.862991], [-0.274461, 0.0, 6.099505], [3.019461, 2.745, 6.099505], [0.0, 0.0, 0.0], [2.745, 2.745, 0.0], [0.0, 0.0, 4.066337], [2.745, 2.745, 4.066337], [2.745, 0.0, 2.033168], [0.0, 2.745, 2.033168], [2.745, 0.0, 6.099505], [0.0, 2.745, 6.099505]]}, "structure_after_relaxing_A": {"symbols": ["O", "O", "O", "O", "O", "O", "O", "O", "O", "O", "O", "O", "Nb", "Nb", "Nb", "Nb", "K", "K", "K", "K"], "cell": [[5.49, 0.0, 0.0], [0.0, 5.49, 0.0], [0.0, 0.0, 8.086014]], "positions": [[1.37178, 1.373221, 8.086135], [4.11678, 1.371779, -0.000121], [1.37322, 4.118221, 8.086135], [4.11822, 4.116779, -0.000121], [-0.000141, -1e-06, 2.021503], [2.745141, 2.744999, 2.021503], [1.37178, 1.373221, 4.042886], [4.11678, 1.371779, 4.043128], [1.37322, 4.118221, 4.042886], [4.11822, 4.116779, 4.043128], [5.490141, 1e-06, 6.06451], [2.744859, 2.745001, 6.06451], [0.0, 0.0, -0.0], [2.745, 2.745, -0.0], [0.0, 0.0, 4.043007], [2.745, 2.745, 4.043007], [2.745005, 7e-06, 2.021503], [-5e-06, 2.745007, 2.021503], [2.744995, -7e-06, 6.06451], [5e-06, 2.744993, 6.06451]]}}], "superlattice": {"thicknesses_A": {"CaSn₀.₇₅Ti₀.₂₅O₃": 21.7, "KNbO₃": 26.3}, "atoms_held": [1, 3, 6, 8, 11, 14, 17, 20, 23, 26, 29, 31, 34, 36, 39, 42, 45, 48, 51, 53, 56, 59, 63, 66, 70, 73, 76, 79, 82, 85, 89, 92, 95, 98, 102, 105, 108, 111, 115, 118], "structure_before_relaxing_A": {"symbols": ["O", "O", "O", "O", "O", "O", "O", "O", "O", "O", "O", "O", "O", "O", "O", "O", "O", "O", "O", "O", "O", "O", "O", "O", "O", "O", "O", "O", "O", "O", "O", "O", "O", "Sn", "Sn", "Sn", "Sn", "Sn", "Sn", "Sn", "Sn", "Ti", "Ti", "Ti", "Ca", "Ca", "Ca", "Ca", "Ca", "Ca", "Ca", "Ca", "Ca", "Ca", "Ca", "O", "O", "O", "O", "O", "O", "O", "O", "O", "O", "O", "O", "O", "O", "O", "O", "O", "O", "O", "O", "O", "O", "O", "O", "O", "O", "O", "O", "O", "O", "O", "O", "O", "O", "O", "O", "O", "O", "O", "Nb", "Nb", "Nb", "Nb", "Nb", "Nb", "Nb", "Nb", "Nb", "Nb", "Nb", "Nb", "Nb", "K", "K", "K", "K", "K", "K", "K", "K", "K", "K", "K", "K", "K"], "cell": [[5.49, 0.0, 0.0], [0.0, 5.49, 0.0], [0.031548, 0.045496, 47.993537]], "positions": [[1.102111, 1.711741, 47.557302], [1.082035, 1.682789, 7.459762], [1.093507, 1.699333, 15.355759], [3.825863, 1.094884, 8.318114], [3.837335, 1.111428, 16.214111], [1.707157, 4.457156, 47.57142], [1.687081, 4.428204, 7.47388], [1.698553, 4.444748, 15.369877], [4.430909, 3.840299, 8.332233], [4.442381, 3.856843, 16.22823], [0.543636, 0.181632, 1.979774], [0.555108, 0.198176, 9.875771], [0.56658, 0.21472, 17.771768], [2.249168, 2.9043, 2.031394], [2.26064, 2.920844, 9.927391], [2.272112, 2.937388, 17.823388], [1.166577, 1.655003, 4.314361], [1.178049, 1.671547, 12.210358], [1.189521, 1.688091, 20.106355], [3.839001, 1.168551, 3.578199], [3.850473, 1.185095, 11.474196], [3.861945, 1.201639, 19.370193], [1.662471, 4.337993, 4.317798], [1.673943, 4.354537, 12.213795], [1.685415, 4.371081, 20.109792], [4.334896, 3.851541, 3.581636], [4.346368, 3.868085, 11.477633], [4.35784, 3.884629, 19.37363], [4.957837, 5.324912, 5.916223], [4.969309, 5.341456, 13.81222], [3.252304, 2.602244, 5.864603], [3.263776, 2.618788, 13.7606], [3.275248, 2.635332, 21.656597], [-0.0, 0.0, -0.0], [0.011472, 0.016544, 7.895997], [0.022944, 0.033088, 15.791994], [2.756472, 2.761544, 7.895997], [2.767944, 2.778088, 15.791994], [0.005736, 0.008272, 3.947999], [0.017208, 0.024816, 11.843996], [0.02868, 0.04136, 19.739993], [2.750736, 2.753272, 3.947999], [2.762208, 2.769816, 11.843996], [2.77368, 2.78636, 19.739993], [2.812331, 5.227115, 2.02759], [2.823803, 5.243659, 9.923587], [2.835275, 5.260203, 17.819584], [5.441967, 2.505444, 2.030459], [5.453439, 2.521988, 9.926456], [5.464911, 2.538532, 17.822453], [2.689141, 0.279428, 5.868407], [2.700613, 0.295972, 13.764404], [0.059505, 3.001099, 5.865538], [0.070977, 3.017643, 13.761535], [0.082449, 3.034187, 21.657532], [1.403328, 1.418717, 23.735616], [1.403328, 1.418717, 31.82163], [1.403328, 1.418717, 39.907644], [4.148328, 1.417275, 23.735374], [4.148328, 1.417275, 31.821388], [4.148328, 1.417275, 39.907402], [4.148328, 1.417275, 47.993416], [1.404768, 4.163717, 23.735616], [1.404768, 4.163717, 31.82163], [1.404768, 4.163717, 39.907644], [4.149768, 4.162275, 23.735374], [4.149768, 4.162275, 31.821388], [4.149768, 4.162275, 39.907402], [4.149768, 4.162275, 47.993416], [0.031407, 0.045495, 25.756998], [0.031407, 0.045495, 33.843012], [0.031407, 0.045495, 41.929026], [2.776689, 2.790495, 25.756998], [2.776689, 2.790495, 33.843012], [2.776689, 2.790495, 41.929026], [1.403328, 1.418717, 27.778381], [1.403328, 1.418717, 35.864395], [1.403328, 1.418717, 43.950409], [4.148328, 1.417275, 27.778623], [4.148328, 1.417275, 35.864637], [4.148328, 1.417275, 43.950651], [1.404768, 4.163717, 27.778381], [1.404768, 4.163717, 35.864395], [1.404768, 4.163717, 43.950409], [4.149768, 4.162275, 27.778623], [4.149768, 4.162275, 35.864637], [4.149768, 4.162275, 43.950651], [0.031689, 0.045497, 21.713991], [0.031689, 0.045497, 29.800005], [0.031689, 0.045497, 37.886019], [0.031689, 0.045497, 45.972033], [2.776407, 2.790497, 29.800005], [2.776407, 2.790497, 37.886019], [2.776407, 2.790497, 45.972033], [0.031548, 0.045496, 23.735495], [0.031548, 0.045496, 31.821509], [0.031548, 0.045496, 39.907523], [2.776548, 2.790496, 23.735495], [2.776548, 2.790496, 31.821509], [2.776548, 2.790496, 39.907523], [2.745, 2.745, 0.0], [0.031548, 0.045496, 27.778502], [0.031548, 0.045496, 35.864516], [0.031548, 0.045496, 43.95053], [2.776548, 2.790496, 27.778502], [2.776548, 2.790496, 35.864516], [2.776548, 2.790496, 43.95053], [2.776553, 0.045503, 25.756998], [2.776553, 0.045503, 33.843012], [2.776553, 0.045503, 41.929026], [0.031543, 2.790503, 25.756998], [0.031543, 2.790503, 33.843012], [0.031543, 2.790503, 41.929026], [2.776543, 0.045489, 21.713991], [2.776543, 0.045489, 29.800005], [2.776543, 0.045489, 37.886019], [2.776543, 0.045489, 45.972033], [0.031553, 2.790489, 29.800005], [0.031553, 2.790489, 37.886019], [0.031553, 2.790489, 45.972033]]}, "structure_after_relaxing_A": {"symbols": ["O", "O", "O", "O", "O", "O", "O", "O", "O", "O", "O", "O", "O", "O", "O", "O", "O", "O", "O", "O", "O", "O", "O", "O", "O", "O", "O", "O", "O", "O", "O", "O", "O", "Sn", "Sn", "Sn", "Sn", "Sn", "Sn", "Sn", "Sn", "Ti", "Ti", "Ti", "Ca", "Ca", "Ca", "Ca", "Ca", "Ca", "Ca", "Ca", "Ca", "Ca", "Ca", "O", "O", "O", "O", "O", "O", "O", "O", "O", "O", "O", "O", "O", "O", "O", "O", "O", "O", "O", "O", "O", "O", "O", "O", "O", "O", "O", "O", "O", "O", "O", "O", "O", "O", "O", "O", "O", "O", "O", "Nb", "Nb", "Nb", "Nb", "Nb", "Nb", "Nb", "Nb", "Nb", "Nb", "Nb", "Nb", "Nb", "K", "K", "K", "K", "K", "K", "K", "K", "K", "K", "K", "K", "K"], "cell": [[5.49, 0.0, 0.0], [0.0, 5.49, 0.0], [0.031548, 0.045496, 47.993537]], "positions": [[1.154459, 1.713705, 47.920502], [1.082035, 1.682789, 7.459762], [1.09157, 1.698476, 15.337736], [3.825863, 1.094884, 8.318114], [3.817255, 1.109591, 16.202629], [1.71628, 4.42169, 47.932668], [1.687081, 4.428204, 7.47388], [1.690267, 4.448525, 15.382466], [4.430909, 3.840299, 8.332233], [4.426523, 3.865128, 16.246158], [0.462341, 0.146776, 2.019104], [0.555108, 0.198176, 9.875771], [0.527252, 0.236407, 17.766841], [2.350395, 2.852291, 2.040953], [2.26064, 2.920844, 9.927391], [2.279944, 2.897025, 17.791709], [1.15059, 1.659286, 4.308998], [1.178049, 1.671547, 12.210358], [1.105758, 1.734366, 20.05144], [3.809632, 1.139467, 3.608488], [3.850473, 1.185095, 11.474196], [3.859875, 1.250306, 19.398186], [1.661287, 4.335977, 4.303403], [1.673943, 4.354537, 12.213795], [1.578998, 4.295391, 19.925187], [4.345153, 3.82879, 3.601642], [4.346368, 3.868085, 11.477633], [4.287544, 3.917418, 19.468197], [4.949214, 5.315948, 5.930559], [4.969309, 5.341456, 13.81222], [3.253687, 2.597201, 5.875411], [3.263776, 2.618788, 13.7606], [3.061202, 2.799655, 21.760899], [0.002472, -0.019091, 0.024085], [0.011472, 0.016544, 7.895997], [0.010577, 0.043893, 15.79286], [2.756472, 2.761544, 7.895997], [2.765847, 2.779762, 15.766339], [-0.012611, 0.008169, 3.974166], [0.017208, 0.024816, 11.843996], [-0.000943, 0.05377, 19.747307], [2.765511, 2.750884, 3.957119], [2.762208, 2.769816, 11.843996], [2.665172, 2.778764, 19.656239], [2.769219, 5.2486, 2.019769], [2.823803, 5.243659, 9.923587], [2.804671, 5.281175, 17.826275], [5.483751, 2.531382, 2.020128], [5.453439, 2.521988, 9.926456], [5.429087, 2.573598, 17.874345], [2.681928, 0.279767, 5.862324], [2.700613, 0.295972, 13.764404], [0.059824, 2.997782, 5.866436], [0.070977, 3.017643, 13.761535], [0.009498, 3.002139, 21.66089], [1.169101, 1.640328, 23.5088], [1.403328, 1.418717, 31.82163], [1.408561, 1.427961, 39.901077], [3.927659, 1.209885, 23.83585], [4.148328, 1.417275, 31.821388], [4.146233, 1.428955, 39.915577], [3.894805, 1.212342, 48.339331], [1.548055, 4.294834, 23.672367], [1.404768, 4.163717, 31.82163], [1.410258, 4.164437, 39.901152], [4.362961, 3.94131, 23.808994], [4.149768, 4.162275, 31.821388], [4.144156, 4.163953, 39.915721], [4.367065, 3.902512, 48.357519], [0.09951, 0.073104, 25.735596], [0.031407, 0.045495, 33.843012], [0.052513, 0.053153, 41.907295], [2.733619, 2.773662, 25.787878], [2.776689, 2.790495, 33.843012], [2.75365, 2.798314, 41.943745], [1.420623, 1.403162, 27.813972], [1.403328, 1.418717, 35.864395], [1.414054, 1.421618, 43.983065], [4.183171, 1.43746, 27.777478], [4.148328, 1.417275, 35.864637], [4.153818, 1.433692, 43.904694], [1.397416, 4.157797, 27.805113], [1.404768, 4.163717, 35.864395], [1.393211, 4.160297, 43.981627], [4.141592, 4.188822, 27.758086], [4.149768, 4.162275, 35.864637], [4.140952, 4.182159, 43.904367], [-0.166092, -0.093999, 21.801111], [0.025226, 0.042068, 29.799206], [0.031689, 0.045497, 37.886019], [-0.064508, 0.046391, 45.941377], [2.788673, 2.792652, 29.819324], [2.776407, 2.790497, 37.886019], [2.889406, 2.787994, 46.014531], [0.012642, 0.127742, 23.779276], [0.031548, 0.045496, 31.821509], [0.03271, 0.048332, 39.949476], [2.817533, 2.853628, 23.653398], [2.776548, 2.790496, 31.821509], [2.774868, 2.793353, 39.852867], [2.697942, 2.732959, -0.025877], [0.041419, 0.033126, 27.830649], [0.031548, 0.045496, 35.864516], [0.033286, 0.072701, 44.01459], [2.781443, 2.773528, 27.734873], [2.776548, 2.790496, 35.864516], [2.789229, 2.817442, 43.877856], [2.78177, 0.025638, 25.810654], [2.776553, 0.045503, 33.843012], [2.778553, 0.057598, 41.921568], [0.05057, 2.799821, 25.798878], [0.031543, 2.790503, 33.843012], [0.032928, 2.800892, 41.921757], [2.73181, 0.144779, 21.691957], [2.780403, 0.042097, 29.80885], [2.776543, 0.045489, 37.886019], [2.771757, 0.084299, 45.933837], [0.035225, 2.787414, 29.808482], [0.031553, 2.790489, 37.886019], [0.034766, 2.833704, 45.933829]]}}, "run_times": ["r²SCAN relaxation of a strained layer in the DFT code, 4 runs (20 atoms): 39 to 99 s each on 16 vCPUs (AMD EPYC, Intel Xeon).", "r²SCAN bands and permittivity of a strained layer in the DFT code, 2 runs (20 atoms): 95 to 137 s each on 16 vCPUs (AMD EPYC, Intel Xeon).", "r²SCAN, HSE06, dielectric-dependent hybrid and spin–orbit levels of a strained layer in the DFT code, 2 runs (20 atoms): 161 to 171 s each on 16 vCPUs (Intel Xeon).", "r²SCAN relaxation of the superlattice (120 atoms): 261 s on 16 vCPUs (Intel Xeon)."]}